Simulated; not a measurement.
{"property": "capture of carriers at a defect's level", "host": "monoclinic HfO₂", "formula": "HfO2", "space_group": "P2_1/c", "defect": "Si on a site of Hf next to Y on a site of Hf", "symbol": "Si_Hf–Y_Hf", "level": "(+1/0)", "series": ["Capture at the levels of Si_Hf–Y_Hf in monoclinic HfO₂", "Capture at the (+1/0) level of Si_Hf in monoclinic HfO₂, alone and with a neighbouring defect", "Capture at the (+1/0) level of Y_Hf in monoclinic HfO₂, alone and with a neighbouring defect"], "method": "Every value is calculated by DFT, and not measured, in our plane-wave PAW DFT code. Each is under its method's name: the screened hybrid HSE06; DD-r²SCAN, which is r²SCAN with a share of 1/ε∞ = 0.22 of unscreened exact exchange; the middle-range hybrid HISS; or plain r²SCAN, whose gap is too narrow. The cell has 144 sites, on r²SCAN's lattice, with one mean-value k-point and smooth cutoffs centred on 510 eV (HSE06 and HISS) and 540 eV (DD-r²SCAN and r²SCAN). Each charge's start came from a search of many sites, shapes and spins in r²SCAN and HSE06, on an earlier build. HSE06 relaxed those starts. To find two states that a downhill path joins, one charge's structure is then given the other charge and relaxed. Each method relaxed both states at those spins, and followed each along the line through the minima, with closed shells kept unpolarised. Lower electronic states were searched for at both minima's structures, and not at the other points. The points take a looser SCF tolerance than the default, which moved a test's energy by under 0.2 meV. Where the carrier leaves its orbital on the defect, the difference of the two curves is extended as a straight line. Levels have Kumagai and Oba's correction (Phys. Rev. B 89, 195205), and count from that method's own band edges. The ions beyond the cell are added, as a second vibration that a point charge displaces, to the relaxation energies, Huang–Rhys factors, light, barriers and cross-sections. Cross-sections follow Alkauskas, Yan and Van de Walle (Phys. Rev. B 90, 075202), on each method's anharmonic curves. All take HSE06's electron–phonon coupling with the bands within 26 meV of the edge, uncorrected for the cell's charge, and a point charge's Sommerfeld factor at HSE06's harmonic mean mass. That analysis is by our own code. There is no spin–orbit coupling, dispersion term, vibrational entropy or narrowing of the gap by vibrations.", "lab_check": {"result": "This kind missed most of the marks that were set before it was compared with measurements. Only its levels passed. The figures are HSE06's, mostly for Si, Ge and GaN, and no gate oxide or silicon nitride was checked.", "levels": "Passed in HSE06 and DD-r²SCAN, and missed in the other two. 55 of 57 were found, and missed by 0.13 eV on average (10% of the gap), and by up to 0.67. DD-r²SCAN's missed by 0.13, HISS's by 0.18 and r²SCAN's by 0.28. Differences within a host missed by 0.14 eV, which is 90% of their mean size, though those over 0.2 eV had the right sign in 93% of pairs. The only three in oxides (Ga₂O₃ and ZnO) were all about 0.4 eV too shallow (34 to 71% of their depth). HSE06's gaps of GaN and AlN are 8% too narrow, and the other hybrids' 5 to 16% too wide. Oxides' gaps may be further off.", "relaxation_energies": "Missed. 20 were too large by 0.17 eV on average (53% of the measured mean), as an offset and not a factor, and the other hybrids' were larger still. In GaN about 0.07 eV of that comes from how the measured ones are defined. Changes within a host were good to 28%, and those over 0.1 eV had the right sign in 96% of pairs. Ten phonon energies were 37% too low, largely as they leave out the ions beyond the cell.", "light": "Missed. All 16 energies were too low, by 0.45 eV on average (17%; DD-r²SCAN's missed by 12% and HISS's by 11%) and by up to 1.3 in ZnO, though changes over 0.2 eV within a host all had the right sign. Ten widths in GaN were within 11% on average, but their order was unreliable.", "cross_sections": "Missed badly. 30 of 44 got a value. The 16 that release under three times their relaxation energy were off by a median factor of 10, and by up to 10⁵. The other 14 were off by a median factor of about 6,000, and by up to 10¹⁰ or more, nearly all too low, as were all 7 at attractive centres.", "barriers": "Missed. The cross-sections' own had a value for only 11, which missed by 0.02 eV on average, or as much as their size. Of the 16 classical barriers on the curves, 8 were under 0.1 eV, and the rest were 0.12 to 2.3 eV. So a high barrier or a small cross-section here doesn't show that the real capture is slow."}, "known_error": "A random sample, of 69 levels of 25 defects, was repeated in HSE06 in a cell about twice as large, at one k-point. In gaps over 2 eV the levels moved by 0.3% of the gap on average, the relaxation energies by 1.5% of their mean and the barriers by 5% of theirs. In narrower gaps those were 1.3%, 7% and 27%, the last mostly in a few cases. Cross-sections typically moved under twofold, but at worst by over 10⁵ (in Ge). By the later, fuller set of those repeats, about one in nine distances between the minima, and one in seven Huang–Rhys factors, moved by 10% or more. Searching 26 crossings in all coordinates changed their barriers by about 20% of their mean, and lowered 5 by over 0.1 eV. In a small cell, VASP's HSE06 repeated 172 sums of the two relaxation energies to 0.3% of their mean in the wider gaps, and to 0.5% in the narrower. In one more it ended in another electronic state, and was 55% higher. A barrier that rests on an extended curve is rough. Searching 61 defects again, with three times the random moves, found a lower state at 7 of their 183 stable charges (4%).", "definitions": "Q is the mass-weighted distance along the straight line from the higher charge's minimum (x = 0) to the lower's (x = 1). A charge's relaxation energy is its energy at the other's structure above its own minimum. Its phonon energy is from the cell's curvature along Q about that minimum, and its Huang–Rhys factor counts the phonons in its relaxation. A barrier on the curves is the least classical energy at which the two states meet, with the carrier at its band's edge. Tunnelling or a crossing off the line can make a real activation energy far lower, and a repulsive centre's field adds to it. Marcus's is (released − λ)²/4λ, for the mean relaxation energy λ, where the two are within twofold. A capture is inverted if it releases more than the final charge's relaxation energy. Light's energies are vertical ones, between the level and that band's edge. They're given where they lie in the gap and both charges keep the carrier on the defect, and don't show that it glows. A width is at half height, for a Gaussian. It takes one vibration along the line for all those in the cell, and so is narrower than they would give wherever soft and stiff ones both take part. A cross-section is for direct capture by many phonons alone, into one final structure, and is the coefficient over √(3kT/m), with the density-of-states mass. It leaves out capture through excited or hydrogen-like states, other vibrations, Auger capture and light, so a real one can be far larger. The carrier is taken to be in its band, though many oxides trap holes by themselves. A host's atom between the sites, with an empty site beside it, has sometimes just swung aside by about 1 Å, with its bonds whole. A small v is a vacancy.", "notes_with_values_in_HSE06_unless_they_name_another_method": ["In this host HSE06 traps a hole with no defect, about 0.11 eV from its band's edge. So a defect binds one only by as much as its level is deeper than that.", "Some of these results are doubtful; see the notes after them."], "band_gap_eV": {"HSE06": 5.72, "DD-r²SCAN": 6.58, "HISS": 6.58, "r²SCAN": 4.59}, "level_above_valence_band_eV": {"HSE06": 0.36, "DD-r²SCAN": 0.87, "HISS": 0.89}, "distance_between_the_minima_u½Å": {"HSE06": 2.85, "DD-r²SCAN": 2.81, "HISS": 2.86}, "longest_move_of_an_atom_Å": {"HSE06": 0.22, "DD-r²SCAN": 0.25, "HISS": 0.27}, "part_of_each_relaxation_energy_from_ions_beyond_the_cell_eV": 0.28, "states": [{"charge": 1, "net_spin_μB": 2, "structure_in_HSE06": "One Y lies on a 7-fold site of Hf, with 7 O at 2.15 to 2.67 Å. One Si lies 0.56 Å from a 7-fold site of Hf, with 5 O at 1.65 to 1.82 Å. Those two atoms are 4.06 Å apart.", "relaxation_is_a_rough_one_from_an_extended_curve_in": "HSE06 and DD-r²SCAN", "relaxation_energy_eV": {"HSE06": 0.84, "DD-r²SCAN": 1.03, "HISS": 1.17}, "phonon_energy_meV": {"HSE06": 26, "DD-r²SCAN": 28, "HISS": 30}, "Huang_Rhys_factor": {"HSE06": 25.0, "DD-r²SCAN": 30.0, "HISS": 33.0}}, {"charge": 0, "net_spin_μB": 1, "structure_in_HSE06": "One Y lies on a 7-fold site of Hf, with 7 O at 2.14 to 2.77 Å. One Si lies 0.45 Å from a 7-fold site of Hf, with 5 O at 1.67 to 1.83 Å. Those two atoms are 3.99 Å apart.", "relaxation_energy_eV": {"HSE06": 1.1, "DD-r²SCAN": 1.21, "HISS": 1.33}, "phonon_energy_meV": {"HSE06": 31, "DD-r²SCAN": 33, "HISS": 35}, "Huang_Rhys_factor": {"HSE06": 29.0, "DD-r²SCAN": 31.0, "HISS": 33.0}}], "electron_capture": {"reaction": "Si_Hf–Y_Hf(+1) + e⁻ → Si_Hf–Y_Hf(0)", "centre": "attractive", "energy_released_eV": {"HSE06": 5.36, "DD-r²SCAN": 5.71, "HISS": 5.69}, "barrier_rests_on_an_extended_curve_in": "HSE06, DD-r²SCAN and HISS", "barrier_on_the_curves_eV": {"HSE06": "over 2.5", "DD-r²SCAN": "over 2.5", "HISS": "over 2.5"}, "Marcus's_barrier_eV": {"HSE06": "over 2.5", "DD-r²SCAN": "over 2.5", "HISS": "over 2.5"}, "emitted_light_eV": {"HSE06": 4.26, "DD-r²SCAN": 4.51, "HISS": 4.36}, "its_width_at_0_K_eV": {"HSE06": 0.49, "DD-r²SCAN": 0.52, "HISS": 0.56}, "doubts_on_the_cross_section": "In HSE06 the capture releases over three times its relaxation energy, where one vibration gives far too little, and other routes usually take over. An attractive centre often captures much faster through its hydrogen-like states.", "direct_multiphonon_cross_section_at_300_K_cm²": {"HSE06": "under 1e-24", "DD-r²SCAN": "under 1e-24", "HISS": "under 1e-24"}, "in_HSE06": {"coupling_eV_per_u½Å": 0.014, "coupling_taken_at": "Si_Hf–Y_Hf(+1)", "Sommerfeld_factor_at_300_K": 10.0}}, "hole_capture": {"reaction": "Si_Hf–Y_Hf(0) + h⁺ → Si_Hf–Y_Hf(+1)", "centre": "neutral", "energy_released_eV": {"HSE06": 0.36, "DD-r²SCAN": 0.87, "HISS": 0.89}, "barrier_rests_on_an_extended_curve_in": "DD-r²SCAN", "barrier_on_the_curves_eV": {"HSE06": 0.09, "DD-r²SCAN": 0.01, "HISS": 0.02}, "Marcus's_barrier_eV": {"HSE06": 0.1, "DD-r²SCAN": 0.01, "HISS": 0.03}, "absorbed_light_that_frees_the_carrier_eV": {"HSE06": 1.46, "DD-r²SCAN": 2.07, "HISS": 2.21}, "doubts_on_the_cross_section": "A value over 1.4e-14 cm² passes what s-wave scattering allows at 300 K, so it only shows that the capture is very fast.", "direct_multiphonon_cross_section_at_300_K_cm²": {"HSE06": 2.6e-15, "DD-r²SCAN": 4.3e-14, "HISS": 2.7e-14}, "its_range_among_the_hybrids_in_decades": 1.2, "in_HSE06": {"coupling_eV_per_u½Å": 0.043, "coupling_taken_at": "Si_Hf–Y_Hf(+1)", "Sommerfeld_factor_at_300_K": 1.0, "coefficient_at_300_K_cm³_per_s": 1.7e-08, "cross_section_cm²": {"150 K": 1.4e-15, "450 K": 3.9e-15}, "its_activation_energy_near_300_K_eV": 0.03}}, "agreement_between_methods": {"the_level_lies": {"in the gap's lower half": "HSE06, DD-r²SCAN and HISS"}, "the_lower_barrier_on_the_curves_is": {"the hole's": "HSE06, DD-r²SCAN and HISS"}, "the_electron's_capture_is": {"inverted": "HSE06, DD-r²SCAN and HISS"}, "the_hole's_capture_is": {"not inverted": "HSE06, DD-r²SCAN and HISS"}, "range_of_λ_among_the_hybrids_as_percent_of_its_mean": 25}, "atoms_in_HSE06": {"orbital_that_takes_the_carrier": "By Löwdin's projections at x = 0.5 and one k-point, which can make like atoms differ, it has 39% on O2 (mostly p), 25% on O5 (mostly p) and 10% on O13 (mostly p), and 5% on the half of the atoms that is furthest from the defect.", "bonds_and_near_distances_that_change_most_Å_from_+1_to_0": ["O2–O5 2.22 → 2.47", "O2–O13 2.36 → 2.13", "Hf2–O2 2.443 → 2.246", "Hf1–O5 2.231 → 2.119", "Y1–O2 2.673 → 2.770", "Hf3–O5 2.216 → 2.119", "O15–Hf3 2.203 → 2.277", "O4–Si1 1.762 → 1.835"], "columns": "atom | place at x = 0, in Å from the defect's middle | move to x = 1, in Å | moments at x = 0 and 1, in μB | Bader charges likewise", "nearest_atoms": ["Y1 | 1.33 -1.50 -0.28 | -0.01 -0.01 0.00 | 0.00 0.01 | 2.27 2.27", "Si1 | -1.33 1.50 0.28 | -0.03 -0.12 0.01 | 0.01 0.01 | 3.30 3.28", "O1 | 0.13 2.25 0.44 | 0.00 -0.11 -0.06 | 0.01 0.01 | -1.52 -1.53", "O2 | -0.84 0.04 -0.51 | -0.17 -0.09 -0.11 | 0.65 0.44 | -1.09 -1.24", "O3 | -2.44 2.43 1.27 | -0.01 0.00 -0.01 | 0.00 0.00 | -1.53 -1.52", "O4 | -2.11 2.24 -1.12 | -0.02 0.03 0.00 | 0.04 0.00 | -1.51 -1.51", "O5 | -0.85 0.42 1.67 | -0.01 0.05 0.12 | 0.36 0.02 | -1.25 -1.48", "O6 | 0.13 -3.13 0.44 | 0.01 -0.01 0.00 | 0.00 0.00 | -1.37 -1.37", "O7 | 2.05 0.01 1.14 | 0.00 -0.02 0.01 | 0.00 0.00 | -1.42 -1.42", "O8 | 0.53 -2.21 -2.23 | 0.00 0.00 0.01 | 0.00 0.00 | -1.37 -1.38", "O9 | 2.95 -2.71 -1.35 | 0.00 0.00 0.01 | 0.00 0.00 | -1.41 -1.41", "O10 | 2.50 0.05 -1.54 | -0.01 0.00 0.00 | 0.00 0.00 | -1.41 -1.41", "O11 | 2.53 -2.63 1.35 | 0.00 -0.01 0.00 | 0.00 0.00 | -1.41 -1.41", "O12 | -3.27 -0.21 1.19 | 0.02 0.04 -0.02 | 0.01 0.00 | -1.37 -1.38", "O13 | -2.87 -0.20 -1.67 | 0.03 -0.01 -0.01 | 0.71 0.47 | -0.89 -1.06", "Hf1 | 1.01 1.48 2.30 | -0.06 -0.03 0.00 | 0.00 0.00 | 2.77 2.77", "Hf2 | -1.16 -1.21 -2.59 | 0.00 0.06 0.01 | 0.01 0.00 | 2.75 2.76", "Hf3 | -2.03 -1.16 2.68 | 0.05 0.05 -0.02 | 0.00 0.00 | 2.78 2.78", "O14 | 0.05 0.35 -3.16 | 0.04 -0.01 -0.06 | 0.03 0.00 | -1.35 -1.36", "O15 | -3.04 -2.68 3.92 | 0.00 -0.01 0.00 | 0.00 0.00 | -1.41 -1.41"]}, "curves_in_HSE06": {"columns": "x | Q in u½Å | the cell's energy in eV above its own minimum, of Si_Hf–Y_Hf(+1) | of Si_Hf–Y_Hf(0). Brackets mark a point that the curve leaves out, as one charge's electrons are changing their state there or before it, and a dash one that wasn't obtained.", "points": ["-1.85 | -5.27 | 2.608 | –", "-1.38 | -3.92 | 1.409 | –", "-0.92 | -2.62 | 0.610 | (2.328)", "-0.46 | -1.32 | 0.151 | 1.492", "0.00 | 0.00 | 0.000 | 0.811", "0.25 | 0.71 | 0.041 | 0.483", "0.50 | 1.42 | 0.158 | 0.223", "0.75 | 2.14 | 0.330 | 0.057", "1.00 | 2.85 | (0.389) | 0.000", "1.39 | 3.97 | (0.531) | 0.151", "1.78 | 5.07 | (0.969) | 0.613", "2.16 | 6.16 | (1.742) | 1.415", "2.55 | 7.27 | (2.913) | 2.618"]}, "host_crystal": {"primitive_cell_Å": ["5.1136 0.0000 -0.0068", "0.0000 5.1816 0.0000", "-0.8647 0.0000 5.2237"], "supercell_matrix": [[-1, 2, -1], [1, 2, 1], [2, -1, -1]], "nearest_image_Å": 12.4, "means_over_directions_in_r²SCAN": {"optical_permittivity": 4.55, "static_permittivity": 17.6, "mean_longitudinal_optical_phonon_meV": 83}, "masses_of_one_band_and_valley_in_HSE06": {"electron": {"density_of_states": 1.6, "harmonic_mean": 1.3}, "hole": {"density_of_states": 3.1, "harmonic_mean": 2.7}}}, "notes_on_the_results": {"notes_with_values_in_HSE06_unless_they_name_another_method": ["The search for starts, in HSE06 or r²SCAN, met a state well under its own lowest Si_Hf–Y_Hf(+1), at this charge or another, in which the host had rearranged further or another defect had formed. That state wasn't taken as a start.", "The search for starts, in HSE06 or r²SCAN, met a state well under its own lowest Si_Hf–Y_Hf(0), at this charge or another, in which the host had rearranged further or another defect had formed. That state wasn't taken as a start.", "In HSE06 the carrier moves to other atoms on the way to the conduction band, and the curves follow it. Its first orbital might give a lower barrier.", "In DD-r²SCAN and HISS a second electron changes its orbital between the two states, so a real capture probably passes through an excited state.", "In r²SCAN a carrier spread over the cell on relaxing, so there are no values.", "With no defect, this host traps two holes in HSE06 as an O–O bond, and this level is little deeper than that, if at all. "]}, "run_times": ["HSE06 relaxation and search for lower electronic states in our DFT code, 3 runs (144 atoms): 36 to 41 s each on one H100.", "HSE06 in our DFT code: both charges' relaxations, the points of both curves, and the searches for lower electronic states (144 atoms): 290 s on one H100.", "HSE06 relaxation of the perfect supercell, and band edges in the primitive cell, in our DFT code (144 atoms): 19 s on one H200.", "HSE06 electron–phonon couplings with the band edges in our DFT code (144 atoms): 119 s on one H100.", "DD-r²SCAN in our DFT code: both charges' relaxations, the points of both curves, and the searches for lower electronic states (144 atoms): 403 s on one H100.", "DD-r²SCAN relaxation of the perfect supercell, and band edges in the primitive cell, in our DFT code (144 atoms): 17 s on one H200.", "HISS in our DFT code: both charges' relaxations, the points of both curves, and the searches for lower electronic states (144 atoms): 462 s on one H100.", "HISS relaxation of the perfect supercell, and band edges in the primitive cell, in our DFT code (144 atoms): 49 s on one H200.", "r²SCAN in our DFT code: both charges' relaxations, the points of both curves, and the searches for lower electronic states (144 atoms): 1,440 s on 32 vCPUs (AMD EPYC 9755).", "r²SCAN relaxation of the perfect supercell, and band edges in the primitive cell, in our DFT code (144 atoms): 20 s on 32 vCPUs (AMD EPYC)."]}